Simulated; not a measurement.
{"formula": "Ba3Mn2WO9", "space_group": "P-3m1", "property": "electric field gradients and quadrupole couplings", "method": {"name": "r²SCAN+U (U = 1.7 eV on Mn and 3 eV on W)", "program": "dft", "known_error": "In our tests on 74 crystals, none a known magnet or with a U, 83 quadrupole couplings lay typically 10% from the measured ones, but small ones can be far off, and in four salts with nearly degenerate d orbitals Fe's Mössbauer splittings were mostly 1.6 to 3 times too large."}, "notes": ["The gradients are for atoms at rest. Vzz is the tensor's principal value of largest size. A coupling is the size of eQVzz/h, for the isotope's tabulated quadrupole moment Q (Stone, IAEA, INDC(NDS)-0833, 2021). A site's number counts its element's sites in the structure's order.", "Spin–orbit coupling is left out, which can move the gradients at and beside W. In our tests it moved some heavy elements' by next to nothing, and Bi's in Bi₂Se₃ by over half.", "We haven't compared a gradient at W with measurement, so the known error doesn't cover it.", "The gradients are those of the magnetic state, whose order, uneven filling of the orbitals or slight distortion can give a site a gradient or an asymmetry that the structure's symmetry forbids. Where it makes a site's atoms differ, the largest is given. An NQR line leaves out the hyperfine field of that order, which would split it.", "The remaining notes are on the crystal's structure and ground state.", "r²SCAN+U can choose the wrong magnetic order, or give one to a crystal that really has none."], "caution": "Some of these results are doubtful; see the notes after them.", "structure": {"cell": {"a": 5.703, "c": 7.02}, "sites": [["Ba", "1a", 0, 0, 0], ["Ba", "2d", "1/3", "2/3", 0.324], ["Mn", "2d", "1/3", "2/3", 0.8448], ["W", "1b", 0, 0, 0.5], ["O", "3e", 0.5, 0, 0], ["O", "6i", 0.1597, 0.8403, 0.6581]], "relaxed_in": "r²SCAN+U (U = 1.7 eV on Mn and 3 eV on W)", "starting_structure": "a calculated one from the Alexandria database"}, "values": {"sites": {"Ba1": {"Vzz_1e21_V_per_m2": 4.36, "asymmetry": 0.0, "isotope": "137Ba", "quadrupole_coupling_size_MHz": 24.9, "highest_NQR_line_MHz": 12.4}, "Ba2": {"Vzz_1e21_V_per_m2": -1.48, "asymmetry": 0.0, "isotope": "137Ba", "quadrupole_coupling_size_MHz": 8.47, "highest_NQR_line_MHz": 4.24}, "Mn": {"Vzz_1e21_V_per_m2": -0.33, "asymmetry": 0.0, "Vzz_axis": "along c", "isotope": "55Mn", "quadrupole_coupling_size_MHz": 2.65, "highest_NQR_line_MHz": 0.795}, "W": {"Vzz_1e21_V_per_m2": 0.41, "asymmetry": 0.0}, "O1": {"Vzz_1e21_V_per_m2": 12.3, "asymmetry": 0.01, "isotope": "17O", "quadrupole_coupling_size_MHz": 7.64, "highest_NQR_line_MHz": 2.29}, "O2": {"Vzz_1e21_V_per_m2": 3.83, "asymmetry": 0.01, "isotope": "17O", "quadrupole_coupling_size_MHz": 2.37, "highest_NQR_line_MHz": 0.71}}}, "ground_state": {"method": "r²SCAN+U", "program": "dft", "energy_above_hull_meV_per_atom": 10, "magnetic_order": "ferromagnetic", "kind_of_order_is_decided_in_this_method": false}, "notes_on_the_results": {"notes": ["By Löwdin's projections, Mn's d orbitals hold 5.06 electrons, and dxy + dx²−y² − (dxz + dyz)/2 − dz² is −0.01, with z along the axis of Vzz. These counts move charge from anions to cations, so they compare only between sites with like neighbours, and to about 0.03 electron. A positive imbalance makes Vzz more positive, but uneven p orbitals, which aren't counted, often outweigh it.", "At Ba1, Ba2, W, O1 and O2, a coarser mesh of k-points may change the gradient by up to a quarter, or by 0.04 × 10²¹ V/m² where it is small.", "The remaining notes are on the crystal's structure and ground state.", "The Mn ions lie on a symmetry axis and, by a rough count from the net moment, may have their d level partly filled, and no run started from a Jahn–Teller distortion that alternates from ion to ion. So r²SCAN+U could have missed a gap that needs such a distortion, or an order of the orbitals or charges.", "The electrons with a U may settle in several states, and this is the lowest that a search found in this cell.", "The crystal comes out as a metal with its U, which suits insulators: a U favours moments, and an order of charges or orbitals that would open a gap can be missed."]}, "run_times": {"this_property": ["r²SCAN+U single point with electric field gradients, 2 runs (15 atoms, spin-polarised): 22 s (525 k-points) and 38 s (972 k-points) on 16 vCPUs (AMD EPYC).", "r²SCAN+U single point (15 atoms, 525 k-points, spin-polarised): 24 s on 16 vCPUs (AMD EPYC).", "Together these used 22 vCPU-minutes."]}}